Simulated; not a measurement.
{"formula": "Bi2MoO6", "space_group": "Cmce", "property": "Seebeck coefficient against doping and temperature", "of": {"carriers": "electrons"}, "method": {"name": "Boltzmann equation at a constant relaxation time, on r²SCAN's bands with spin–orbit coupling", "program": "The DFT code and BoltzTraP2 26.3.1", "known_error": "In our tests on 18 doped crystals with gaps under 1 eV in r²SCAN, it missed 76 measured coefficients by 24 μV/K in the median, and nine in ten by under 100. Our checks add no k-points between the lines that a note describes, so a value can occasionally be off by several times what they show, above all where many bands cross near an edge, as in a supercell."}, "notes": ["The undoped values hang on the gap, and the coefficient above all on the assumption that electrons and holes have the same relaxation time. At 300 K they hold only for a perfect crystal, since a real one's defects can outnumber so few carriers.", "Each mass is that of one parabolic band with as many electrons and the same conductivity or Seebeck coefficient. Those are of the electrons alone, and count the undoped crystal's own among them.", "While one sign of carrier conducts, the coefficient depends on how the relaxation time changes with energy, and not on its length. The second set of values has scattering in proportion to the density of states, which in doped crystals missed measurements by more, nearly always falling short, and sometimes had the wrong sign.", "The highest power factor is sought among the dopings of 10¹⁷ to 10²¹ per cm³ that give the coefficient the carriers' own sign, and leave the Fermi level within 0.5 eV of the gap.", "Doping only moves the Fermi level in the static crystal's bands, which is crude at 10²¹ per cm³. Phonon drag and polarons are left out, and whether the crystal can be so doped or so heated isn't calculated.", "The remaining notes are on the crystal's structure and ground state.", "A real form can lie above another if it is made at high pressure or temperature. DFT can also misrank two forms, as r²SCAN puts rutile above anatase, and hcp Co above bcc."], "caution": "Some of these results are doubtful; see the notes after them.", "structure": {"cell": {"a": 5.374, "b": 16.632, "c": 5.387}, "sites": [["Bi", "8f", 0, 0.1726, 0.4769], ["Mo", "4a", 0, 0, 0], ["O", "8e", 0.25, 0.2499, 0.25], ["O", "8e", 0.25, 0.4813, 0.25], ["O", "8f", 0, 0.1099, 0.0766]], "relaxed_in": "r²SCAN", "starting_structure": "a calculated one from the Materials Project"}, "values": {"net_doping_per_cm3": [1e+18, 1e+19, 1e+20, 1e+21], "seebeck_coefficient_microvolt_per_K": {"300 K": [-465, -268, -86, null], "600 K": [-325, -317, -138, null], "900 K": [-207, -221, -167, null]}, "seebeck_coefficient_with_scattering_by_density_of_states_microvolt_per_K": {"300 K": [-430, -242, -81, null], "600 K": [-413, -313, -130, null], "900 K": [-289, -273, -159, null]}, "seebeck_coefficient_by_axis_microvolt_per_K": {"a": {"300 K": [-466, -270, -85, null], "600 K": [-364, -321, -137, null], "900 K": [-236, -240, -166, null]}, "b": {"300 K": [-359, -163, 8, null], "600 K": [623, 272, -23, null], "900 K": [519, 521, 300, null]}, "c": {"300 K": [-464, -268, -87, null], "600 K": [-339, -320, -140, null], "900 K": [-219, -230, -170, null]}}, "conductivity_over_relaxation_time_1e18_per_ohm_m_s": {"300 K": [0.074, 0.74, 7.1, null], "600 K": [0.25, 0.76, 6.9, null], "900 K": [1.6, 1.9, 6.8, null]}, "conductivity_over_relaxation_time_by_axis_1e18_per_ohm_m_s": {"a": {"300 K": [0.13, 1.3, 12, null], "600 K": [0.41, 1.3, 12, null], "900 K": [2.6, 3.2, 12, null]}, "b": {"300 K": [0.0015, 0.013, 0.031, null], "600 K": [0.021, 0.012, 0.026, null], "900 K": [0.14, 0.11, 0.038, null]}, "c": {"300 K": [0.094, 0.93, 9.0, null], "600 K": [0.31, 0.96, 8.8, null], "900 K": [2.0, 2.4, 8.8, null]}}, "undoped_seebeck_coefficient_microvolt_per_K": {"300 K": -570, "600 K": -299, "900 K": -205}, "undoped_seebeck_coefficient_with_scattering_by_density_of_states_microvolt_per_K": {"300 K": -823, "600 K": -427, "900 K": -291}, "undoped_seebeck_coefficient_by_axis_microvolt_per_K": {"a": {"300 K": -702, "600 K": -352, "900 K": -235}, "b": {"300 K": 931, "600 K": 635, "900 K": 518}, "c": {"300 K": -602, "600 K": -318, "900 K": -217}}, "undoped_conductivity_over_relaxation_time_1e18_per_ohm_m_s": {"300 K": 0.00079, "600 K": 0.21, "900 K": 1.6}, "undoped_conductivity_over_relaxation_time_by_axis_1e18_per_ohm_m_s": {"a": {"300 K": 0.0013, "600 K": 0.35, "900 K": 2.6}, "b": {"300 K": 0.00013, "600 K": 0.025, "900 K": 0.14}, "c": {"300 K": 0.00098, "600 K": 0.27, "900 K": 2.0}}, "undoped_carriers_of_each_sign_per_cm3": {"300 K": 9000000000000000.0, "600 K": 2.6e+18, "900 K": 2e+19}, "fermi_level_above_the_conduction_band_bottom_eV": {"300 K": [-0.07, -0.01, 0.09, null], "600 K": [-0.14, -0.07, 0.08, null], "900 K": [-0.1, -0.08, 0.06, null]}, "conductivity_mass_in_electron_masses": {"300 K": [0.38, 0.38, 0.4, null], "600 K": [0.4, 0.4, 0.41, null], "900 K": [0.42, 0.42, 0.43, null]}, "seebeck_mass_in_electron_masses": {"300 K": [0.8, 0.79, 0.65, null], "600 K": [0.66, 0.66, 0.59, null], "900 K": [0.58, 0.57, 0.54, null]}, "highest_power_factor_over_relaxation_time_1e10_W_per_m_K2_s": {"300 K": 7.0, "600 K": 14, "900 K": 19}, "doping_at_that_power_factor_per_cm3": {"300 K": 4e+19, "600 K": 7e+19, "900 K": 1e+20}, "seebeck_coefficient_at_that_power_factor_microvolt_per_K": {"300 K": -164, "600 K": -169, "900 K": -158}, "gap_of_these_bands_eV": 0.48}, "ground_state": {"method": "r²SCAN", "program": "dft", "energy_above_hull_meV_per_atom": 59, "magnetic_order": "none"}, "notes_on_the_results": {"notes": ["The undoped crystal's own electrons and holes change the coefficient by 10 μV/K or more up to 10¹⁹ per cm³ at 600 K and up to 10¹⁹ at 900 K, and the second set's often at heavier doping and lower temperature too. Those values hang on the gap, and on giving electrons and holes the same relaxation time. r²SCAN usually makes a gap too narrow.", "The bands have a gap of 0.48 eV, against a gap of 0.45 eV without spin–orbit coupling.", "Within 0.3 eV of their bottom, the conduction bands have minima at Γ (one valley).", "The sums count the calculated bands' states within 1.2 eV of the band edges, with BoltzTraP2's limit on the Fermi function's argument (fd._FD_XMAX) set to 60. For the second set, our script finds the mean squared velocity at each energy in bins of 0.005 meV, on up to eight randomly shifted k-meshes.", "BoltzTraP2 interpolated the bands from 780 k-points that symmetry leaves distinct, and misses further points near the edges by about 1 meV. The crystal's lattice planes lie up to 8.3 Å apart, so each k-point near a band edge was put on a line of 16 across the zone, at right angles to those planes. As a check, the sums were repeated with lines of half as many, and with a Fourier series that is smoother from one line to the next, each time with other random shifts. That changes the given tables of Seebeck coefficients and conductivities by 1% or less, with a coefficient's size taken as at least 86 μV/K and at most 500.", "A null Seebeck coefficient at one doping is where the Fermi level would lie over 0.5 eV beyond the gap, which wasn't calculated.", "The values without an axis are for grains of all orientations side by side. It can conduct under 5% as well along b as it does at best, so the coefficient there is of little use, and a few carriers of the other sign can set it.", "The remaining notes are on the crystal's structure and ground state.", "The crystal lies 59 meV per atom above another structure of this formula, a measured one (COD 9011351) in space group Pca2_1.", "In r²SCAN, a gap as narrow as this crystal's is often half the real one, or less."]}, "run_times": {"this_property": ["r²SCAN+SOC single point with band energies, 5 runs (18 atoms, 72 k-points): from 24 s (bands at 42 k-points) to 3.1 min (bands at 219 k-points) on 16 vCPUs, summing to 8.0 min.", "BoltzTraP2, band interpolation and Boltzmann transport, 3 runs (18 atoms, 13 bands): from 22 s (517 irreducible k-points) to 26 s (780 irreducible k-points) on 4 vCPUs (AMD EPYC), summing to 72 s.", "BoltzTraP2, band interpolation and search for valleys (18 atoms, 13 bands, 348 irreducible k-points): 4 s on 4 vCPUs (AMD EPYC).", "Together these used 2.2 vCPU-hours."]}}